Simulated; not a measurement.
{"formula": "BaTeF6", "space_group": "Fdd2", "property": "surface energy and band edges", "of": {"face": "(1 1 0)", "termination": "2 F (out of 3 F), with half a plane of F at 0.22 Å, half a plane of Te at 1.30 Å, BaF at 1.93 Å, F at 2.04 Å, F at 2.22 Å, half a plane of F at 2.34 Å, F (out of 3 F) at 2.53 Å and 2 F at 3.02 Å beneath it as cut"}, "method": {"name": "r²SCAN on a slab, with HSE06 for the band edges that are marked so", "program": "dft", "known_error": "In our tests on ten faces, ionisation energies were on average 0.4 eV off in HSE06 and 0.8 in r²SCAN, and up to 1.1 and 1.7 too low (MgO), and seven faces' affinities 0.3 and 0.4 eV off on average, and up to 0.9 and 1.2; the surface energy is untested."}, "notes": ["The band edges are the crystal's own, and leave out the face's states in the gap.", "The cut isn't flat, but goes round some atoms.", "The cut breaks 14.6 Ba–F (2.64 to 3.03 Å) bonds per nm², for the two new faces together.", "The slab is bare and stoichiometric. A learned potential (PET-OMat) chose its cut and starting positions, from which r²SCAN relaxed it, with its middle held. A reconstruction may have been missed.", "The remaining notes are on the crystal's structure and ground state.", "The gap of a halide in r²SCAN is typically 25 to 35% too narrow, by our tests.", "With spin–orbit coupling a gap in r²SCAN is usually too narrow, so it needn't be nearer the real one than the gap without."], "caution": "Some of these results are doubtful; see the notes after them.", "structure": {"cell": {"a": 15.105, "b": 15.254, "c": 8.956}, "sites": [["Ba", "16b", 0.0766, 0.116, 0], ["Te", "16b", 0.1061, 0.1433, 0.5613], ["F", "16b", 0.0053, 0.1584, 0.7067], ["F", "16b", 0.0186, 0.3932, 0.7512], ["F", "16b", 0.0848, 0.2657, 0.4949], ["F", "16b", 0.0831, 0.4482, 0.4594], ["F", "16b", 0.0901, 0.4572, 0.9697], ["F", "16b", 0.1096, 0.2992, 0.9553]], "relaxed_in": "r²SCAN", "starting_structure": "a measured one from the Crystallography Open Database", "slab": {"atoms": 96, "thickness_A": 16.1, "surface_cell": {"a": 8.96, "b": 10.73, "gamma": 90.0}}}, "values": {"surface_energy_J_per_m2": 0.34, "ionisation_energy_eV": 8.81, "electron_affinity_eV": 2.78, "ionisation_energy_hse06_eV": 9.65, "electron_affinity_hse06_eV": 2.54, "gap_at_face_eV": 5.77, "filled_surface_states_above_valence_top_eV": 0.27, "tensile_surface_stress_averaged_over_directions_N_per_m": 0.3, "outer_atoms_move_out_from_slab_middle_A": {"F": {"least": 0.0, "greatest": 0.51}}}, "ground_state": {"method": "r²SCAN", "program": "dft", "energy_above_hull_meV_per_atom": 0, "magnetic_order": "none"}, "notes_on_the_results": {"notes": ["Relaxing moves F atoms by up to 1.0 Å, so the values are of a face that has rearranged, and may no longer end as it was cut.", "The gap is wider than any in our tests, so the band edges may be off by more than in those.", "The values leave out spin–orbit coupling, which takes the crystal's gap from 6.03 to 5.83 eV, and can move both band edges.", "The remaining notes are on the crystal's structure and ground state.", "The ground state's band edges weren't searched for again with spin–orbit coupling, so its gap with that may be too wide."]}, "run_times": {"this_property": ["The learned potential PET-OMat, first guess at the structure, which DFT may not use (32 atoms): 9 s on 4 vCPUs (Intel Xeon).", "The learned potential PET-OMat, screening and relaxations of candidate slabs, 4 runs: from 3.9 min (at most 128 atoms, 1 face) to 23 min (at most 128 atoms, 12 faces) on 16 vCPUs (AMD EPYC), summing to 37 min.", "r²SCAN relaxation in a fixed cell, 7 runs (4 k-points, cell with vacuum): from 33 s (64 atoms, 8 steps) to 78 s (96 atoms, 7 steps) on 16 vCPUs (AMD EPYC), summing to 6.0 min.", "r²SCAN single point, 10 runs (cell with vacuum): from 14 s (64 atoms, 4 k-points) to 72 s (96 atoms, 9 k-points) on 16 vCPUs, summing to 5.8 min.", "r²SCAN single point, 3 runs (32 atoms): from 37 s (36 k-points) to 47 s (30 k-points) on 4 vCPUs (AMD EPYC), summing to 2.1 min.", "r²SCAN single point with band energies, 3 runs (96 atoms, cell with vacuum): from 2.0 min (9 k-points, bands at 13 k-points) to 2.4 min (6 k-points, bands at 14 k-points) on 16 vCPUs (AMD EPYC), summing to 6.3 min.", "r²SCAN single point with band energies (32 atoms, 3×3×3 k-mesh, bands at 1 k-point): 25 s on 4 vCPUs (AMD EPYC).", "HSE06 single point with band energies (32 atoms, 3×3×3 k-mesh, bands at 4 k-points): 95 s on 16 vCPUs (AMD EPYC).", "HSE06 single point, 3 runs (64 atoms, 4 k-points, cell with vacuum): 83 s to 2.3 min each on 16 vCPUs (AMD EPYC), summing to 5.1 min.", "Together these used 17 vCPU-hours.", "These runs were for 4 cuts of its faces together."]}}